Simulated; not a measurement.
{"material": "amorphous Co₆₈Nb₁₈Fe₁₄", "nominal_atomic_percent": {"Co": 68.0, "Fe": 14.0, "Nb": 18.0}, "how_its_cells_were_made": "The learned potential PET-OMat-S 1.0 cooled 4 melts of about 100 atoms (starting temperature 1900 to 2100 K) at 15 to 16 K/ps, with its pressure corrected to DFT's, to 45% of their starting temperature, and then to 300 K in a few ps. VASP, in r²SCAN at one k-point, with collinear spin from a ferromagnetic start, then relaxed each glass's atoms and volume at 0 K. So fast a quench leaves more disorder than a real glass has, and the composition may really crystallise or unmix.", "cell": "Number 4 of 4. One cell's values scatter about the glass's.", "atoms_in_the_cell": {"Co": 68, "Fe": 14, "Nb": 18}, "structure": {"method": "A learned potential's quench, relaxed in r²SCAN by VASP.", "cubic_cell_side_angstrom": 10.716, "positions_angstrom": {"Co": [[3.64, 7.4, 10.43], [5.05, 8.93, 9.1], [8.75, 9.59, 9.49], [6.74, 9.67, 10.49], [8.67, 10.27, 2.81], [9.49, 10.67, 0.66], [8.75, 5.15, 8.49], [6.42, 4.9, 1.06], [10.61, 9.09, 2.1], [1.52, 10.16, 7.54], [10.48, 4.9, 10.09], [3.87, 2.45, 9.26], [8.32, 0.66, 7.95], [9.39, 1.81, 2.07], [10.35, 0.65, 6.75], [1.42, 4.59, 0.99], [1.93, 4.57, 5.27], [6.61, 5.16, 9.48], [9.96, 7.09, 9.19], [10.49, 0.6, 9.16], [8.59, 1.99, 6.1], [6.31, 1.01, 6.38], [2.71, 2.5, 5.02], [6.58, 8.87, 2.23], [2.74, 6.46, 6.77], [1.79, 10.12, 3.44], [6.24, 9.61, 4.7], [7.51, 6.63, 2.27], [8.42, 3.75, 10.42], [1.95, 1.09, 9.69], [3.08, 4.45, 7.92], [8.29, 1.49, 10.13], [6.13, 7.2, 0.14], [4.69, 9.05, 0.92], [8.29, 10.37, 5.61], [2.3, 8.85, 1.31], [5.17, 0.2, 2.82], [9.94, 0.96, 4.27], [9.93, 7.02, 3.11], [10.63, 2.52, 0.14], [6.66, 9.72, 7.48], [1.64, 3.56, 9.56], [6.64, 3.3, 5.81], [0.29, 6.88, 0.87], [5.36, 3.85, 8.17], [8.9, 4.24, 6.37], [2.93, 9.76, 10.0], [1.41, 0.62, 5.23], [8.2, 8.35, 3.87], [0.77, 7.76, 7.46], [7.0, 0.65, 1.3], [9.96, 2.82, 8.32], [6.04, 7.1, 4.3], [1.17, 5.51, 3.1], [5.24, 2.54, 1.99], [2.37, 8.73, 5.63], [9.56, 9.18, 7.44], [0.11, 2.81, 5.69], [4.41, 2.27, 6.83], [10.32, 4.95, 4.68], [4.68, 6.35, 8.49], [2.62, 2.59, 0.85], [7.54, 2.99, 1.78], [4.92, 2.34, 4.38], [8.43, 6.09, 0.07], [2.71, 6.49, 1.6], [7.64, 8.09, 6.07], [1.83, 6.27, 9.4]], "Fe": [[7.52, 3.03, 8.16], [6.13, 0.89, 8.97], [2.92, 8.26, 8.22], [6.08, 2.85, 10.41], [3.15, 1.31, 2.94], [3.32, 6.56, 4.3], [1.52, 7.8, 3.24], [0.89, 6.78, 5.3], [9.41, 6.74, 6.71], [8.32, 6.05, 4.53], [3.92, 0.12, 8.07], [4.97, 6.6, 2.14], [8.82, 3.27, 4.07], [8.68, 8.25, 0.85]], "Nb": [[4.01, 4.78, 10.59], [1.85, 2.12, 7.43], [10.49, 9.12, 4.96], [3.98, 0.11, 5.39], [4.89, 7.98, 6.38], [9.49, 4.73, 1.96], [1.15, 0.46, 1.27], [7.4, 7.56, 8.68], [3.5, 4.19, 2.85], [0.85, 2.83, 3.12], [4.35, 0.74, 0.38], [4.05, 8.79, 3.4], [7.13, 1.33, 3.85], [6.77, 5.7, 6.74], [0.56, 4.96, 7.46], [0.58, 9.01, 9.96], [6.38, 4.5, 3.58], [4.4, 4.73, 5.76]]}}, "density": {"method": "The volume that VASP's r²SCAN gave after the learned potential's quench.", "known_error": "Against 31 measured amorphous metals it was 3% high on average, and its root-mean-square error in a change was 9%.", "g_per_cm3": 8.72}}